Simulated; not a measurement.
{"formula": "K2LiMnO4", "space_group": "C2/m", "property": "effective masses", "method": {"name": "r²SCAN+U without spin–orbit coupling or phonons, as the bare bands' conductivity masses, averaged over each edge's carriers at 300 K", "program": "The DFT code and BoltzTraP2 26.3.1"}, "notes": ["A carrier's mass is the harmonic mean over directions.", "The distance to the next band is the least at one k-point, among the states within 0.1 eV of the edge.", "A density-of-states mass is that of one band with both spins which would hold as many carriers.", "The moments are held in their order, which a real crystal may have lost at 300 K. Another order, even of nearly the same energy, can halve or double a heavy mass.", "These masses can depend strongly on the U, and with the same U two codes differed by a quarter in one of our tests. Real carriers in such a crystal may hop as small polarons, which are left out.", "Coordinates of k are in the reciprocal axes of the conventional cell.", "The remaining notes are on the crystal's structure and ground state.", "In our tests on oxides, the gap in r²SCAN with a U missed measured ones by 0.5 eV on average, and was about as often too wide as too narrow.", "r²SCAN+U can choose the wrong magnetic order, or give one to a crystal that really has none."], "caution": "Some of these results are doubtful; see the notes after them.", "values": {"electron_mass_mₑ": 7.3, "electron_masses_by_direction_mₑ": {"at 3° from a": 3.9, "along b": 7.9, "at 3° from the normal to the ab plane": 30}, "electron_density_of_states_mass_mₑ": 7.2, "effective_density_of_conduction_states_at_300_K_per_cm3": 4.9e+20, "conduction_bottom_at": "zone-boundary point k = (0.5, 0.5, −0.5)", "distance_to_the_next_conduction_band_of_its_spin_eV": 0.0, "distance_to_the_conduction_bottom_of_the_other_spin_eV": 0.73, "hole_mass_mₑ": 5.3, "hole_masses_by_direction_mₑ": {"along b": 3.6, "at 20° from [101]": 5.0, "at 21° from c": 12}, "hole_density_of_states_mass_mₑ": 3.5, "effective_density_of_valence_states_at_300_K_per_cm3": 1.6e+20, "valence_top_at": "zone-boundary point k = (1, 0, 0)", "distance_to_the_next_valence_band_of_its_spin_eV": 0.07, "distance_to_the_valence_top_of_the_other_spin_eV": 1.23}, "structure": {"cell": {"a": 8.256, "b": 7.654, "c": 7.449, "beta": 90.48}, "sites": [["K", "4g", 0, 0.217, 0], ["K", "4i", 0.2997, 0, 0.3251], ["Li", "4h", 0, 0.1801, 0.5], ["Mn", "4i", 0.2855, 0, 0.7455], ["O", "4i", 0.0954, 0, 0.6564], ["O", "4i", 0.2768, 0, 0.9716], ["O", "8j", 0.115, 0.3208, 0.3276]], "relaxed_in": "r²SCAN+U (U = 1.7 eV on Mn)", "starting_structure": "a calculated one from the Open Quantum Materials Database"}, "ground_state": {"method": "r²SCAN+U", "program": "dft", "energy_above_hull_meV_per_atom": 11, "magnetic_order": "ferromagnetic", "kind_of_order_is_decided_in_this_method": false}, "notes_on_the_results": {"notes": ["The remaining notes are on the crystal's structure and ground state.", "The magnetic order is undecided, since the lowest states are too close to rank with confidence.", "The gap depends on the order: in r²SCAN+U and on the same k-points, another state, with opposed spins and no net moment, has a gap that is 0.06 eV wider."], "on_the_method": {"known_error": "We have no test on magnets or on bands as narrow as its electrons' and holes', whose masses depend strongly on the functional and the U, and whose real carriers often hop as small polarons."}}, "run_times": {"this_property": ["r²SCAN+U single point with band energies, 5 runs (16 atoms, 196 k-points, spin-polarised): from 16 s (bands at 67 k-points) to 46 s (bands at 320 k-points) on 16 vCPUs, summing to 2.5 min.", "BoltzTraP2, band interpolation and Boltzmann transport (16 atoms, 10 bands, 396 irreducible k-points): 7 s on 4 vCPUs (AMD EPYC).", "Together these used 41 vCPU-minutes."]}}